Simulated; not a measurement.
{"formula": "AgCuScCl6", "space_group": "C2/c", "property": "orbital make-up of the electronic states", "method": {"name": "r²SCAN+U (U = 3 eV on Cu), with Löwdin's projections of the states", "program": "our DFT code", "known_error": "In our tests on eleven compounds of Cr to Ni, VASP's U, which acts on other orbitals than our DFT code's, gave the d states 1 to 9 points more of the valence edge, in one made the lowest empty state another band's, and moved the d states' centre up by up to 0.4 eV and the anion's p down by up to 0.6 in the five where those were compared, while another choice of orbitals often changes a share by 10 to 60% of itself."}, "notes": ["Our DFT code projects the states on free atoms' orbitals, made orthogonal by Löwdin's method, and our own script averages over energy, so counts and shares are approximate.", "A shell's centre is the mean energy of the middle 80% of its filled states, over all its element's atoms, and its marks are the means around their 10% and 90% points. Its count includes its share of the bonds, so a formally empty shell has one too.", "Energies are from the valence-band top, and states are counted down to −12 eV, or −17 for Sc 3d and Cl 3p. A shell may have gaps between its marks, so its centre is a mean and needn't be a level. Weight in a distant band can pull a mark far out, and the centre too.", "The U lowers the filled states of the shell that it acts on and raises the empty ones, so these figures depend on its size.", "The shares of the highest filled and the lowest empty state are means over any states that are degenerate with them. Those within 0.3 eV can differ, since a flatter band nearby can outweigh that state.", "The rest of the states lies in shells that aren't named, such as most elements' outer s, or in no orbital, as between the atoms. Most metals' empty p shells aren't projected on, so their neighbours' counts and shares take in part of that weight.", "The d shell of Sc is wide enough to take in part of the neighbours' states, so its weight in the filled states can be too high.", "The remaining notes are on the crystal's structure and ground state.", "In our tests on five chlorides and bromides, the gap in r²SCAN with a U was up to 1.5 eV too narrow.", "r²SCAN+U can choose the wrong magnetic order, or give one to a crystal that really has none.", "Where Cu is beyond divalent, the gap and the moments can be false: r²SCAN with a U gave both to LaCuO₃, whose films are paramagnetic metals (Wang et al., arXiv:2504.07369, 2025).", "With a U, an order of the d orbitals can distort a crystal far more than it really does."], "caution": "The crystal's structure or ground state is in some doubt; see the notes after the results.", "structure": {"cell": {"a": 6.551, "b": 10.603, "c": 12.051, "beta": 92.36}, "sites": [["Ag", "4a", 0, 0, 0], ["Cu", "4e", 0, 0.341, 0.25], ["Sc", "4e", 0, 0.6816, 0.25], ["Cl", "8f", 0.1331, 0.4983, 0.3659], ["Cl", "8f", 0.1633, 0.1688, 0.8782], ["Cl", "8f", 0.1735, 0.1874, 0.3556]], "relaxed_in": "r²SCAN+U (U = 3 eV on Cu)", "starting_structure": "a calculated one from the Alexandria database"}, "values": {"filled_shells": {"Ag 4d": {"electrons_per_atom": 9.9, "centre_eV": -1.72, "lower_mark_eV": -3.3, "upper_mark_eV": -0.5}, "Cu 3d": {"electrons_per_atom": 9.4, "centre_eV": -3.83, "lower_mark_eV": -5.3, "upper_mark_eV": -2.0}, "Sc 3d": {"electrons_per_atom": 1.5, "centre_eV": null, "lower_mark_eV": null, "upper_mark_eV": -1.3}, "Cl 3p": {"electrons_per_atom": 5.5, "centre_eV": -2.61, "lower_mark_eV": -4.4, "upper_mark_eV": -1.0}}, "shares_within_0.3_eV_of_the_valence_band_top_percent": {"Cl 3p": 45, "Ag 4d": 45, "Cu 3d": 4, "Sc 3d": 2, "the rest": 3}, "shares_within_0.3_eV_of_the_conduction_band_bottom_percent": {"Cu 3d": 52, "Cl 3p": 41, "Ag 4d": 3, "Sc 3d": 1, "the rest": 3}, "shares_of_the_highest_filled_state_percent": {"Cl 3p": 52, "Ag 4d": 41, "Cu 3d": 4, "Sc 3d": 1, "the rest": 2}, "shares_of_the_lowest_empty_state_percent": {"Cu 3d": 54, "Cl 3p": 39, "Ag 4d": 2, "Sc 3d": 2, "the rest": 3}}, "ground_state": {"method": "r²SCAN+U", "program": "our DFT code", "energy_above_hull_meV_per_atom": 24, "magnetic_order": "antiferromagnetic"}, "notes_on_the_results": {"notes": ["Part of Sc 3d lies far down, among the s bands, which pull its lower mark down to −11.9 eV, and can pull its centre too, which comes out at −3.55 eV, so neither is given as a value.", "The remaining notes are on the crystal's structure and ground state.", "The crystal's relaxation began in space group P-31c with 18 atoms in the primitive cell, and didn't keep that symmetry.", "The electrons with a U may settle in several states, and this is the lowest that a search found in this cell."]}, "run_times": {"this_property": ["Our DFT code, r²SCAN+U single point with density of states (18 atoms, 108 k-points, 500-point k-mesh for the density of states, spin-polarised): 14 min on 16 vCPUs (Intel Xeon)."]}}